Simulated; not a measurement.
{"formula": "MnNi6Ge", "space_group": "P4/mmm", "property": "electric field gradients and quadrupole couplings", "method": {"name": "r²SCAN", "program": "our DFT code", "known_error": "In our tests on 74 crystals, none a known magnet or with a U, 83 quadrupole couplings lay typically 10% from the measured ones, but small ones can be far off, and in four salts with nearly degenerate d orbitals Fe's Mössbauer splittings were mostly 1.6 to 3 times too large."}, "notes": ["The gradients are for atoms at rest. Vzz is the tensor's principal value of largest size. A coupling is the size of eQVzz/h, for the isotope's tabulated quadrupole moment Q (Stone, IAEA, INDC(NDS)-0833, 2021). A site's number counts its element's sites in the structure's order.", "The gradients are those of the magnetic state, whose order, uneven filling of the orbitals or slight distortion can give a site a gradient or an asymmetry that the structure's symmetry forbids. Where it makes a site's atoms differ, the largest is given. An NQR line leaves out the hyperfine field of that order, which would split it.", "The remaining notes are on the crystal's structure and ground state.", "r²SCAN can give a metal moments that are too large, or that the real one lacks, and can choose the wrong order."], "caution": "Some of these results are doubtful; see the notes after them.", "structure": {"cell": {"a": 5.009, "c": 3.548}, "sites": [["Mn", "1a", 0, 0, 0], ["Ni", "2f", 0, 0.5, 0], ["Ni", "4k", 0.2505, 0.2505, 0.5], ["Ge", "1c", 0.5, 0.5, 0]], "relaxed_in": "r²SCAN", "starting_structure": "a calculated one from the Alexandria database"}, "values": {"sites": {"Mn": {"Vzz_1e21_V_per_m2": -0.57, "asymmetry": 0.0, "Vzz_axis": "along c", "isotope": "55Mn", "quadrupole_coupling_size_MHz": 4.52, "highest_NQR_line_MHz": 1.36}, "Ni1": {"Vzz_1e21_V_per_m2": 1.59, "asymmetry": 0.15, "isotope": "61Ni", "quadrupole_coupling_size_MHz": 6.24, "highest_NQR_line_MHz": 3.13}, "Ni2": {"Vzz_1e21_V_per_m2": -0.56, "asymmetry": 0.36, "isotope": "61Ni", "quadrupole_coupling_size_MHz": 2.18, "highest_NQR_line_MHz": 1.11}, "Ge": {"Vzz_1e21_V_per_m2": -0.81, "asymmetry": 0.0, "isotope": "73Ge", "quadrupole_coupling_size_MHz": 3.83, "highest_NQR_line_MHz": 0.638}}}, "ground_state": {"method": "r²SCAN", "program": "our DFT code", "energy_above_hull_meV_per_atom": 18, "magnetic_order": "ferromagnetic"}, "notes_on_the_results": {"notes": ["By Löwdin's projections, Mn's d orbitals hold 5.68 electrons, and dxy + dx²−y² − (dxz + dyz)/2 − dz² is −0.02, with z along the axis of Vzz. These counts move charge from anions to cations, so they compare only between sites with like neighbours, and to about 0.03 electron. A positive imbalance makes Vzz more positive, but uneven p orbitals, which aren't counted, often outweigh it.", "The gradient at Ni1 and Ni2 is less sure than the known error says. In our repeats of gradients over 0.3 × 10²¹ V/m² that passed our other checks, our DFT code's and VASP's sizes differed by over a quarter at 17 of 48 sites of Ni and 12 of 44 of Ir, against 4% of all others.", "At Ni1, Ni2 and Ge, a coarser mesh of k-points may change the gradient by up to a quarter, or by 0.04 × 10²¹ V/m² where it is small."]}, "run_times": {"this_property": ["Our DFT code, r²SCAN single point with electric field gradients, 2 runs (8 atoms, spin-polarised): 50 s (1,944 k-points) and 93 s (4,096 k-points) on 16 vCPUs (AMD EPYC).", "Our DFT code, r²SCAN single point (8 atoms, 980 k-points, spin-polarised): 1.7 min on 4 vCPUs (AMD EPYC).", "Together these used 45 vCPU-minutes."]}}